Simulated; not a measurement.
{"formula": "Ba3Si4", "space_group": "P4_2/mnm", "property": "vacancy", "of": {"defect": "Ba vacancy", "charge": 0}, "method": {"name": "r²SCAN supercell, relaxed in a fixed cell", "program": "dft", "known_error": "In 25 pure metals the vacancy's energy was 0.3 eV from the measured one on average and up to 1.1 eV off, and five vacancies other than O's in compounds with a gap were 0.2 to 1.1 eV too low; no alloy or metallic compound was checked, and of magnetic compounds only two oxides, whose O vacancies were 0.3 and 0.9 eV too high."}, "notes": ["Only the neutral defect was calculated, though in a crystal with a gap a charged one may cost less.", "An element's sites are numbered in the order in which the structure lists them."], "caution": "The crystal's structure or ground state is in some doubt; see the notes after the results.", "structure": {"cell": {"a": 8.585, "c": 11.909}, "sites": [["Ba", "4d", 0, 0.5, 0.25], ["Ba", "4e", 0, 0, 0.1689], ["Ba", "4f", 0.3368, 0.3368, 0], ["Si", "8i", 0.1027, 0.7003, 0], ["Si", "8j", 0.2006, 0.2006, 0.3546]], "relaxed_in": "r²SCAN", "starting_structure": "a calculated one from the Materials Project"}, "values": {"formation_energy_with_its_atom_put_in_its_element_eV": null, "element_as": null, "change_of_net_moment_muB": null}, "ground_state": {"method": "r²SCAN", "program": "dft", "energy_above_hull_meV_per_atom": 0, "magnetic_order": "none"}, "notes_on_the_results": {"notes": ["Its energy isn't settled. Of the 62 atoms over 5.7 Å away, it moves 2 by more than the 0.5 Å that is allowed. The largest such move is Si's 0.53 Å, so the supercell may be too small for it, or the crystal unstable. In a supercell of 84 atoms that repeats every 12.1 Å, the calculation gave 2.29 eV for the vacancy on Ba3, against bcc Ba (space group Im-3m). That is after 0.41 eV was taken off, by an estimate, for electrons or holes that crowd the bands. A lone vacancy's energy in this crystal may be very different, so nothing here counts as a value. A learned potential (PET-OMat) gave DFT its first guess.", "The remaining notes are on the crystal's structure and ground state.", "In r²SCAN, a gap as narrow as this crystal's is often half the real one, or less."]}, "run_times": {"this_property": ["The learned potential PET-OMat, relaxations of a supercell with a vacancy (83 atoms, 3 defect positions): 52 s on 16 vCPUs (Intel Xeon).", "r²SCAN relaxation in a fixed cell, 8 runs (6 k-points): from 47 s (83 atoms, 5 steps) to 86 s (83 atoms, 10 steps) on 16 vCPUs (AMD EPYC), summing to 9.5 min.", "r²SCAN single point, 22 runs: from 15 s (28 atoms, 54 k-points) to 1.7 min (83 atoms, 6 k-points, spin-polarised) on 16 vCPUs (AMD EPYC), summing to 21 min.", "r²SCAN single point (28 atoms, 18 k-points): 21 s on 4 vCPUs (AMD EPYC).", "Together these used 8.4 vCPU-hours.", "Its runs, timed or not, include those on the perfect crystal, but not any shared ones behind its element's energy."]}}